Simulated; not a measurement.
{"formula": "Sc2HfCo3", "space_group": "P4/mmm", "property": "magnetic ground state among collinear orders", "method": {"name": "r²SCAN", "program": "dft", "known_error": "On metals of V to Ni other than oxides and halides in our tests, it told rightly whether a magnet has a net moment or is an antiferromagnet in 82 of 96, made strong magnets' net moments 14% too large on average, and gave moments to 13 of 22 that have no magnetic order. Its competing phases and elements may have used any of our builds. Put on one zero, their energies agreed within 0.13 meV per atom in nine of ten, but about one magnetic run in fifty ended in another state."}, "notes": ["The moments are spins alone, and a site's is that within a sphere whose radius is about 0.4 of its atom's shortest bond.", "A label such as Co1 counts that element's sites, in the structure's order.", "The values with spin–orbit coupling rest on a further run, with no atom moved and the spins started along c. All the others leave it out.", "The polarisation is averaged over about 0.1 eV.", "Moments that are too large can reverse the polarisation's sign, as they do in iron.", "In our tests r²SCAN made most magnetic metals' net moments too large, a few by over half. A weak moment can be several times too large, and even a large one may not be real."], "caution": "Some of these results are doubtful; see the notes after them.", "structure": {"cell": {"a": 3.148, "c": 9.464}, "sites": [["Sc", "2g", 0, 0, 0.3355], ["Hf", "1a", 0, 0, 0], ["Co", "1d", 0.5, 0.5, 0.5], ["Co", "2h", 0.5, 0.5, 0.1599]], "relaxed_in": "r²SCAN", "starting_structure": "a calculated one from the Open Quantum Materials Database"}, "values": {"magnetic_order": "ferromagnetic", "kind_of_order_is_decided_in_this_method": true, "net_moment_μB_per_formula_unit": 1.29, "magnetisation_T": 0.16, "site_moments_μB": {"Sc": -0.34, "Hf": -0.26, "Co1": 1.2, "Co2": 1.18}, "spin_polarisation_at_fermi_level_percent": 49, "with_spin_orbit": {"sizes_of_spin_moments_μB": {"Sc": 0.34, "Hf": 0.26, "Co": 1.19}, "net_spin_moment_μB_per_formula_unit": 1.32}, "without_it_on_the_same_k_points": {"sizes_of_spin_moments_μB": {"Sc": 0.34, "Hf": 0.27, "Co": 1.19}, "net_spin_moment_μB_per_formula_unit": 1.3}, "list_of_orders": [{"order": "parallel spins", "energy_meV_per_magnetic_atom": 0}, {"order": "spins opposed in all of the Co2–Co2 pairs at 3.03 Å, none of the Co1–Co1 pairs at 3.15 Å and none of the Co1–Co2 pairs at 3.22 Å", "energy_meV_per_magnetic_atom": 21}, {"order": "spins opposed in none of the Co2–Co2 pairs at 3.03 Å, 1/4 of the Co1–Co1 pairs at 3.15 Å and none of the Co1–Co2 pairs at 3.22 Å", "energy_meV_per_magnetic_atom": 47}]}, "ground_state": {"method": "r²SCAN", "program": "dft", "energy_above_hull_meV_per_atom": 0}, "notes_on_the_results": {"notes": ["By their coarse meshes of k-points, the list's energies can be several meV off.", "The opposed moments on Sc and Hf are too small to count in the order's name, and over 0.5 μB they would make it ferrimagnetic.", "This is the lowest state found from 15 collinear starts. The list's distances and energies, per Co, are from rougher runs with fewer k-points, on the structure relaxed from parallel spins. With the two compared states relaxed and with the full k-points, the best other state of short period (spins opposed in none of the Co2–Co2 pairs at 3.03 Å, none of Co1–Co1 at 3.15 Å and all of Co1–Co2 at 3.22 Å) lies 43 meV per Co higher. An order that turns over less often, as with two layers up and two down, or unevenly, as with one spin in four, lies closer to parallel spins, at +18.7 meV per Co with the full k-points, but isn't counted as the best other state. The list leaves out further states, from +48 up."]}}